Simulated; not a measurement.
{"formula": "CsYZnSe3", "space_group": "Cmcm", "property": "relaxed structure and ground state", "method": {"name": "rVV10", "program": "VASP 6.6.1", "in_general": "The crystal is relaxed with density functional theory in VASP, a plane-wave PAW code, using rVV10, a nonlocal van der Waals functional, with spin. DFT starts from a learned potential's guess (PET-MAD or PET-OMat) where that lies near the starting structure, and from the starting structure too where the guess goes far. A few collinear magnetic orders are tried wherever a moment survives, and the relaxation keeps the starting symmetry unless such an order lowers it. All this is at 0 K, for perfectly ordered crystals, without zero-point energy, spin–orbit coupling or a Hubbard U. VASP gives the energies, forces and stresses, and our own optimiser moves the atoms and the cell, with the stress corrected for the finite cutoff."}, "values": {"volume_Å3_per_atom": 30.5, "density_g_per_cm3": 4.75, "formation_energy_eV_per_atom": -1.431, "band_gap_eV": 1.92, "least_direct_gap_eV": 1.92, "magnetic_order": "none"}, "structure": {"cell": {"a": 4.195, "b": 15.828, "c": 11.026}, "sites": [["Cs", "4c", 0, 0.2588, 0.25], ["Y", "4a", 0, 0, 0], ["Zn", "4c", 0, 0.5422, 0.25], ["Se", "4c", 0, 0.9444, 0.25], ["Se", "8f", 0, 0.379, 0.5565]], "relaxed_in": "rVV10", "starting_structure": "a measured one from the Crystallography Open Database", "before_relaxation": {"space_group": "Cmcm", "cell": {"a": 4.141, "b": 15.814, "c": 10.928}, "sites": [["Cs", "4c", 0, 0.259, 0.25], ["Y", "4a", 0, 0, 0], ["Zn", "4c", 0, 0.5406, 0.25], ["Se", "4c", 0, 0.9456, 0.25], ["Se", "8f", 0, 0.3813, 0.5578]]}}, "measured": ["Measured at 153 K: a = 4.141 Å, b = 15.814 Å and c = 10.928 Å (Mitchell et al., Inorganic Chemistry, 2002; COD 4317677). The relaxed volume is 2.3% larger. In the measured cell, the relaxed fractional coordinates put every atom within 0.04 Å of its measured place."], "notes_on_the_results": {"notes": ["Relaxed CsYZnSe₃: space group Cmcm, 12 atoms in the primitive cell, 30.50 Å³ per atom, 4.75 g/cm³", "Neighbours: Cs has 8 Se (2 at 3.61, 4 at 3.70 and 2 at 3.88 Å). Y has 6 Se (2 at 2.89 and 4 at 2.91 Å) [YSe₆ octahedron]. Zn has 4 Se (2 at 2.47 and 2 at 2.61 Å) [ZnSe₄ tetrahedron, angles 107 to 119°]. Se1 has 2 Zn at 2.61 Å (107° apart), 2 Y at 2.89 Å and 2 Cs at 3.61 Å. Se2 has 1 Zn at 2.47 Å, 2 Y at 2.91 Å and 3 Cs (2 at 3.70 and 1 at 3.88 Å). The shortest Y–Zn distance is 3.53 Å.", "Formation energy: −1.431 eV per atom, from bcc Cs (space group Im-3m), hcp Y (space group P6_3/mmc), hcp Zn (space group P6_3/mmc) and trigonal Se (space group P3_121).", "Magnetism: no moments survive from a start with parallel spins.", "Band gap (rVV10): 1.92 eV, direct, at Γ."]}, "run_times": {"this_calculation": ["VASP, rVV10 single point, 2 runs (12 atoms): 94 s (20 k-points, spin-polarised, light settings) and 2.6 min (81 k-points) on 16 vCPUs (AMD EPYC).", "The learned potential PET-OMat, finite-difference Hessian to precondition DFT's relaxation (12 atoms): 13 s on 4 vCPUs (AMD EPYC).", "VASP, rVV10 relaxation (12 atoms, 20 k-points, 10 steps): 7.8 min on 16 vCPUs (Intel Xeon).", "VASP, rVV10 single point with band energies (12 atoms, 24 k-points, bands at 53 k-points): 3.3 min on 16 vCPUs (AMD EPYC).", "Together these used 4.1 vCPU-hours."]}}